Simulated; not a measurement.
{"formula": "La2CoPtO6", "space_group": "P2_1/c", "property": "surface energy and band edges", "of": {"face": "(0 0 1)", "terminations": ["La2O2, with 2 O at 1.61 Å beneath it as cut", "2 O, with CoPt at 0.37 Å beneath it as cut"]}, "method": {"name": "r²SCAN+U (U = 2.3 eV on Co) on a slab", "program": "dft"}, "notes": ["The cut breaks 18.8 La–O (2.42 to 2.80 Å), 3.1 Co–O (2.06 Å) and 3.1 Pt–O (2.03 Å) bonds per nm², for the two new faces together.", "The slab's two sides differ, so its energy and stress are their means, and any pair of numbers is in the order of the terminations.", "With a U, the d or f electrons at a face may have several states, and no other was sought.", "The slab is bare and stoichiometric. A learned potential (PET-OMat) chose its cut.", "The values leave out spin–orbit coupling.", "The remaining notes are on the crystal's structure and ground state.", "In our tests on oxides, the gap in r²SCAN with a U missed measured ones by 0.5 eV on average, and was about as often too wide as too narrow.", "r²SCAN+U can choose the wrong magnetic order, or give one to a crystal that really has none."], "caution": "Some of these results are doubtful; see the notes after them.", "values": {"mean_surface_energy_J_per_m2": null, "ionisation_energy_eV": null, "electron_affinity_eV": null}, "structure": {"cell": {"a": 5.576, "b": 5.719, "c": 9.688, "beta": 125.13}, "sites": [["La", "4e", 0.2385, 0.0482, 0.7501], ["Co", "2a", 0, 0, 0], ["Pt", "2d", 0.5, 0, 0.5], ["O", "4e", 0.1611, 0.2022, 0.4543], ["O", "4e", 0.251, 0.7105, 0.4518], ["O", "4e", 0.3403, 0.024, 0.2521]], "relaxed_in": "r²SCAN+U (U = 2.3 eV on Co)", "starting_structure": "a calculated one from the Open Quantum Materials Database", "slab": {"atoms": 120, "thickness_A": 23.8, "surface_cell": {"a": 5.72, "b": 11.15, "gamma": 90.0}}}, "ground_state": {"method": "r²SCAN+U", "program": "dft", "energy_above_hull_meV_per_atom": 0, "magnetic_order": "antiferromagnetic"}, "notes_on_the_results": {"notes": ["As cut, the slab has an electric field inside, from a polar cut or from charge that passes between its sides, and it wasn't relaxed. Another termination of this face needn't have one. Such a field tilts a slab's levels, and makes its energy depend on its thickness. So its figures are unreliable, and none is given as a value."], "on_the_method": {"known_error": "None applies, since it gives no value."}}, "run_times": {"this_property": ["The learned potential PET-OMat, first guess at the structure, which DFT may not use (40 atoms): 12 s on 4 vCPUs (AMD EPYC).", "The learned potential PET-OMat, screening and relaxations of candidate slabs, 5 runs: from 1.9 min (at most 96 atoms, 1 face) to 9.7 min (at most 200 atoms, 9 faces) on 16 vCPUs (AMD EPYC), summing to 19 min.", "r²SCAN+U relaxation in a fixed cell, 6 runs (spin-polarised): from 2.3 min (40 atoms, 32 k-points, 5 steps) to 8.7 min (80 atoms, 6 k-points, cell with vacuum, 7 steps) on 16 vCPUs, summing to 32 min.", "r²SCAN+U single point, 12 runs (spin-polarised): from 26 s (40 atoms, 40 k-points) to 15 min (120 atoms, 8 k-points, cell with vacuum) on 16 vCPUs (AMD EPYC), summing to 46 min.", "r²SCAN+U single point (120 atoms, 50 k-points, spin-polarised, cell with vacuum): 33 min on 32 vCPUs (Intel Xeon).", "r²SCAN+U single point with band energies (40 atoms, 18 k-points, bands at 1 k-point, spin-polarised): 17 s on 16 vCPUs (AMD EPYC).", "HSE06 single point with band energies (40 atoms, 18 k-points, bands at 2 k-points, spin-polarised): 2.7 min on 32 vCPUs (AMD EPYC).", "Together these used 45 vCPU-hours.", "These runs were for 4 cuts of its faces together."]}}